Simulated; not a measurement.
{"formula": "KI", "space_group": "Fm-3m", "property": "relaxed structure and ground state", "method": {"name": "PBE", "program": "dft", "in_general": "The crystal is relaxed with density functional theory in a plane-wave PAW code, using PBE, a GGA functional, with spin. DFT starts from a learned potential's guess (PET-MAD or PET-OMat) where that lies near the starting structure, and from the starting structure too where the guess goes far. A few collinear magnetic orders are tried wherever a moment survives, and the relaxation keeps the starting symmetry unless such an order lowers it. All this is at 0 K, for perfectly ordered crystals, without zero-point energy, spin–orbit coupling, a Hubbard U or long-range dispersion forces.", "caveats": ["Spin–orbit coupling, which is left out, may narrow this gap. In our tests on 207 iodides, pooled over methods from PBE and r²SCAN to hybrids and G₀W₀, it took 0.2 eV off the gap in the median, and up to 0.5."]}, "structure": {"cell": {"a": 7.182}, "sites": [["K", "4a", 0, 0, 0], ["I", "4b", 0.5, 0.5, 0.5]], "relaxed_in": "PBE", "starting_structure": "a measured one from the Crystallography Open Database", "before_relaxation": {"space_group": "Fm-3m", "cell": {"a": 7.049}, "sites": [["K", "4a", 0, 0, 0], ["I", "4b", 0.5, 0.5, 0.5]]}}, "values": {"volume_Å3_per_atom": 46.31, "density_g_per_cm3": 2.98, "formation_energy_eV_per_atom": -1.503, "band_gap_eV": 3.86, "least_direct_gap_eV": 3.86, "magnetic_order": "none"}, "measured": ["Measured at an unlisted temperature: a = 7.066 Å (Wyckoff, Crystal Structures, volume 1, 1963; COD 9008654). The relaxed volume is 5.0% larger.", "The calculation began from the structure of COD 9009735 (the Crystallography Open Database).", "That cell is probably in kX units, and so 0.2% too short, which makes its volume 0.6% too small."], "notes_on_the_results": {"notes": ["Relaxed KI: space group Fm-3m, 2 atoms in the primitive cell, 46.31 Å³ per atom, 2.98 g/cm³", "Neighbours: K has 6 I at 3.59 Å [KI₆ octahedron]. I has 6 K at 3.59 Å.", "Formation energy: −1.503 eV per atom, from bcc K (space group Im-3m) and solid I₂ (space group Cmce).", "Magnetism: no moments survive from a start with parallel spins.", "Band gap (PBE): 3.86 eV, direct, at Γ. Spin–orbit coupling, which is left out, may narrow this gap. In our tests on 207 iodides, pooled over methods from PBE and r²SCAN to hybrids and G₀W₀, it took 0.2 eV off the gap in the median, and up to 0.5."]}, "run_times": {"this_calculation": ["PBE single point (2 atoms, 5×5×5 k-mesh, spin-polarised): 3 s on 4 vCPUs (Intel Xeon).", "PBE relaxation, 2 runs (2 atoms): 2 s (5×5×5 k-mesh, 5 steps) and 11 s (432 k-points, 2 steps) on 4 vCPUs (Intel Xeon).", "PBE single point with band energies, 2 runs (2 atoms, 5×5×5 k-mesh): 2 s (bands at 29 k-points) and 5 s (bands at 2 k-points) on 4 vCPUs (Intel Xeon).", "Together these used 92 vCPU-seconds."]}}